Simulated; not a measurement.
{"formula": "NaCl", "space_group": "Fm-3m", "property": "sound speeds, the Debye temperature, and rough estimates of the thermal conductivity", "method": {"name": "Christoffel's equation for sound, starting from the crystal as relaxed in vdW-DF2", "program": "VASP 6.6.1", "run_in": "vdW-DF2", "by_quantity": ["Debye temperature, longitudinal speed of sound, transverse speed of sound: vdW-DF2, from the elastic constants"], "in_general": "The elastic constants, from strained cells in the ground state's own method, give the speeds and the Debye temperature. Cahill's model gives the conductivity of a glass, and Slack's formula a rough one for the crystal, with no scattering calculated and the anharmonicity guessed from Poisson's ratio. In our test on 51 measured crystals, with r²SCAN's elastic constants, Slack's was typically off by a factor of 2.6, either way. The ground state's own program gives the stresses. Our own scripts fit the elastic constants to them, and apply the published formulas."}, "structure": {"cell": {"a": 5.676}, "sites": [["Na", "4a", 0, 0, 0], ["Cl", "4b", 0.5, 0.5, 0.5]], "relaxed_in": "vdW-DF2", "starting_structure": "a measured one from the Crystallography Open Database"}, "values": {"longitudinal_sound_speed_of_a_polycrystal_in_km/s": 4.76, "shear_sound_speed_of_a_polycrystal_in_km/s": 2.75, "Debye_mean_of_the_sound_speeds_in_km/s": 3.03, "highest_sound_speed_in_any_direction_in_km/s": 5.1, "lowest_sound_speed_in_any_direction_in_km/s": 2.49, "acoustic_impedance_of_a_polycrystal_in_MRayl": 10.1, "Debye_temperature_from_the_elastic_constants_in_K": 318, "least_lattice_thermal_conductivity_at_300_K_by_Cahill's_model_in_W/(m_K)": 0.66, "lattice_thermal_conductivity_at_300_K_by_Slack's_formula_in_W/(m_K)": 8.0}, "notes_on_the_results": {"notes": ["Sound, from the elastic constants by VASP's vdW-DF2: in a polycrystal 4.76 km/s lengthwise and 2.75 in shear, from a bulk modulus of 26.8 GPa, a shear modulus of 16.0 GPa and a density of 2.12 g/cm³. Its acoustic impedance is 10.1 MRayl.", "The three waves' speeds in km/s are 5.10, 2.49 and 2.49 along a. Over all directions they range from 2.49 to 5.10.", "Debye temperature: 318 K, from a mean speed of 3.03 km/s, which is over the single crystal's directions and weights the slowest waves most.", "Cahill's model gives 0.66 W/(m K) at 300 K for the conductivity that its lattice would have as a glass, which is roughly the least that it could have.", "Slack's formula gives 8 W/(m K) at 300 K, for 2 atoms in the primitive cell and a Grüneisen parameter of 1.50, which is only guessed from Poisson's ratio, 0.25. No scattering of phonons was calculated."]}, "run_times": {"this_calculation": ["The learned potential PET-OMat, finite-difference Hessian to precondition DFT's relaxation, 2 runs (2 atoms): 1 to 2 s each on 4 vCPUs (AMD EPYC).", "VASP, vdW-DF2 relaxation in a fixed cell for the elastic constants, 2 runs (2 atoms, 7×7×7 k-mesh, 1 step): 18 to 22 s each on 16 vCPUs (AMD EPYC).", "Together these used 11 vCPU-minutes."]}}